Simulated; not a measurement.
{"formula": "Ba5Al5Pb", "space_group": "P-6m2", "property": "relaxed structure and formation energy", "method": {"name": "r²SCAN", "program": "dft", "known_error": "On alloys and other crystals with few anions or none in our tests, it missed measured formation enthalpies by 0.05 eV per atom and volumes by 1.5% on average. Its competing phases and elements may have used one too. Put on one zero, their energies agreed within 0.13 meV per atom in nine of ten, but about one magnetic run in fifty ended in another state."}, "notes": ["A learned potential took the relaxation's first steps, and DFT finished it. No distortion of lower symmetry was looked for, except any that an order of spins or orbitals brings, so the crystal may be unstable against one.", "The values with spin–orbit coupling rest on a further run, with no atom moved. All the others leave it out.", "The hull is built from a list of measured and predicted phases of these elements, in the same method. Most of those were relaxed by a learned potential and then loosely by DFT, which in a few left the potential's cell as it was.", "Without spin–orbit coupling, which lowers free atoms of Tl, Pb, Bi and Po, the cohesive energy is too high.", "The states at the Fermi level are averaged over about 0.1 eV.", "A label such as Ba1 counts that element's sites, in the structure's order.", "The formation energy is relative to bcc Ba, fcc Al and fcc Pb.", "Our list of phases has no other structure of this formula, so none was compared."], "structure": {"cell": {"a": 6.076, "c": 11.281}, "sites": [["Ba", "1a", 0, 0, 0], ["Ba", "2h", "1/3", "2/3", 0.3286], ["Ba", "2i", "2/3", "1/3", 0.2025], ["Al", "2g", 0, 0, 0.3258], ["Al", "3k", 0.8221, 0.1779, 0.5], ["Pb", "1c", "1/3", "2/3", 0]], "relaxed_in": "r²SCAN", "before_relaxation": {"source": "a calculated one from the Materials Project", "space_group": "P-6m2", "cell": {"a": 6.091, "c": 11.321}, "sites": [["Ba", "1a", 0, 0, 0], ["Ba", "2h", "1/3", "2/3", 0.3288], ["Ba", "2i", "2/3", "1/3", 0.2018], ["Al", "2g", 0, 0, 0.3259], ["Al", "3k", 0.8228, 0.1772, 0.5], ["Pb", "1c", "1/3", "2/3", 0]]}}, "values": {"formation_energy_eV_per_atom": -0.437, "energy_above_hull_meV_per_atom": 0, "cohesive_energy_eV_per_atom": 3.25, "band_gap_eV": 0.0, "states_at_fermi_level_per_eV_per_atom": 0.33, "unenhanced_sommerfeld_coefficient_mJ_per_K2_per_mol_of_atoms": 0.77, "density_g_per_cm3": 4.74, "volume_Å3_per_atom": 32.78, "magnetic_order": "none", "formation_energy_with_spin_orbit_eV_per_atom": -0.443, "band_gap_with_spin_orbit_eV": 0.0, "states_at_fermi_level_with_spin_orbit_per_eV_per_atom": 0.36, "dimensions_of_bonding": 3, "is_polar": false, "nearest_neighbours_Å": {"Al–Al": 2.71, "Ba–Al": 3.51, "Ba–Pb": 3.51}, "neighbours": {"Ba1": "3 Pb at 3.51 Å, 2 Al at 3.68 Å and 6 Ba at 4.19 Å", "Ba2": "9 Al (3 at 3.51 and 6 at 3.60 Å), 1 Pb at 3.71 Å and 4 Ba (3 at 3.79 and 1 at 3.87 Å)", "Ba3": "6 Al (3 at 3.73 and 3 at 3.77 Å), 7 Ba (3 at 3.79, 3 at 4.19 and 1 at 4.57 Å) and 3 Pb at 4.19 Å", "Al1": "3 Al at 2.71 Å and 7 Ba (3 at 3.51, 1 at 3.68 and 3 at 3.77 Å)", "Al2": "6 Al (2 at 2.71, 2 at 2.83 and 2 at 3.24 Å) and 6 Ba (4 at 3.60 and 2 at 3.73 Å) [distorted icosahedron]", "Pb": "11 Ba (3 at 3.51, 2 at 3.71 and 6 at 4.19 Å)"}, "lowest_mixture_of_other_formulas": [{"formula": "Ba21Al40", "space_group": "P31m", "share_of_atoms": 0.396, "formation_energy_eV_per_atom": -0.298, "structure_is_from": "the Materials Project"}, {"formula": "Ba7Al10", "space_group": "R-3m", "share_of_atoms": 0.331, "formation_energy_eV_per_atom": -0.299, "structure_is_from": "the Materials Project"}, {"formula": "Ba2Pb", "space_group": "Pnma", "share_of_atoms": 0.273, "formation_energy_eV_per_atom": -0.745, "structure_is_from": "the Materials Project"}], "energy_above_that_mixture_meV_per_atom": -17}, "notes_on_the_results": {"notes": ["The relaxed crystal is itself among the listed phases, one from the Materials Project, and the Materials Project or the COD lists a sample in its space group.", "No moments survive from a start with parallel spins."]}, "run_times": {"relaxation_and_ground_state": ["r²SCAN single point, 4 runs (11 atoms): from 13 s (320 k-points) to 19 s (32 k-points, spin-polarised) on 4 vCPUs, summing to 61 s.", "r²SCAN relaxation (11 atoms, 144 k-points, 4 steps): 28 s on 4 vCPUs (Intel Xeon 6975P-C).", "r²SCAN single point with band energies (11 atoms, 196 k-points, bands at 84 k-points): 69 s on 4 vCPUs (AMD EPYC).", "r²SCAN single point with density of states (11 atoms, 75 k-points, 600-point k-mesh for the density of states): 16 s on 4 vCPUs (Intel Xeon 6975P-C).", "r²SCAN+SOC single point with density of states (11 atoms, 75 k-points, 600-point k-mesh for the density of states): 16 s on 16 vCPUs (AMD EPYC).", "Together these used 16 vCPU-minutes."]}}